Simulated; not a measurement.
{"formula": "MoTe2", "space_group": "P-6m2", "property": "point defect", "of": {"defect": "interstitial Mo"}, "method": {"name": "r²SCAN+rVV10 supercell at one k-point, searched from several starting structures in PBEsol, corrected for its size, and set against HSE06's band edges", "program": "VASP 6.6.1, with our DFT code for the band edges and the permittivity, and pydefect 0.10.1 for the correction", "known_error": "This sort of defect wasn't checked systematically, but donors' levels deeper than 0.1 eV were 0.4 eV from measured ones on average, and anion vacancies' 0.6 eV; formation energies were 0.5 eV off for Schottky and Frenkel pairs, nearly all in halides, and a like calculation of neutral oxygen vacancies was 0.8 eV off."}, "notes": ["Charges from +4 to −2 were calculated, in a supercell of 81 atoms whose images lie 10.6 Å apart. There, at one mean-value k-point, away from Γ, VASP relaxed 25 defect structures with PBEsol, and then, with r²SCAN+rVV10, the best at each charge that the defect held. A relaxation stops, often at its first step in the second functional, once it is predicted to gain under 4 meV more in the first or 8 meV in the second, and that gain is counted. One that runs out of steps may have up to 50 meV left. The size correction (after Kumagai and Oba) uses a static permittivity of 7.2 to 19.6 by axis.", "Where Mo has a partly filled d or f shell, its levels are less sure, since r²SCAN misplaces such a shell.", "The remaining notes are on the crystal's structure and ground state.", "Without spin–orbit coupling, a narrow gap in r²SCAN+rVV10 of a compound of Sb, Te, Hg or Tl can be too wide as well as too narrow."], "caution": "Some of these results are doubtful; see the notes after them.", "values": {"host_band_gap_eV": 1.28, "stable_charges": null, "transition_levels": [{"charges": "+2/+1", "above_valence_band_eV": null, "below_conduction_band_eV": null}, {"charges": "+1/0", "above_valence_band_eV": null, "below_conduction_band_eV": null}], "formation_energy_with_fermi_level_at_valence_band_top_eV": {"+2": null, "+1": null, "0": 4.73, "-1": 6.13}, "formation_energy_with_fermi_level_in_mid_gap_eV": null, "growth_for_these_energies": {"favours_the_defect": "most", "chemical_potentials_from_elements_at_0_K_eV": {"Mo": -0.27}, "in_equilibrium_with": ["solid Mo₃Te₄ from the Materials Project"]}, "opposite_growth": {"chemical_potentials_from_elements_at_0_K_eV": {"Mo": -0.88}, "in_equilibrium_with": ["elemental Te"], "adds_to_formation_energy_eV": 0.61}, "unpaired_electrons": {"+2": 2, "+1": 1, "0": 0}}, "structure": {"cell": {"a": 3.54, "c": 22.015}, "sites": [["Mo", "1a", 0, 0, 0], ["Mo", "2h", "1/3", "2/3", 0.3222], ["Te", "2g", 0, 0, 0.2406], ["Te", "2g", 0, 0, 0.4037], ["Te", "2h", "1/3", "2/3", 0.0815]], "relaxed_in": "r²SCAN+rVV10", "starting_structure": "a calculated one from the Alexandria database"}, "ground_state": {"method": "r²SCAN+rVV10", "program": "our DFT code", "energy_above_hull_meV_per_atom": 11, "magnetic_order": "none"}, "notes_on_the_results": {"notes": ["Aligned by the mean electrostatic potential, HSE06's valence-band top lies 0.21 eV below r²SCAN+rVV10's, and its conduction-band bottom 0.13 eV above r²SCAN+rVV10's, whose gap is 0.94 eV with the supercell's settings. These values leave out spin–orbit coupling, which narrows the ground state's gap by 0.02 eV. Unless it is said below, a deep level stays put while those edges move, so its depth changes by that edge's shift.", "No negative state was found to be stable in the gap (though the crossing (0/−1) lies only 0.12 eV inside the conduction band).", "At a charge of +2, with two unpaired electrons and 72% of the atoms' spin on one Mo, it has 6 Te at 2.75 to 2.78 Å. At a charge of +1, with one unpaired electron and 61% of the atoms' spin on one Mo, it has 6 Te at 2.75 Å. At a charge of 0, it has 6 Te at 2.73 Å.", "From its element at 0 K, whatever else that would form, it costs 0.27 eV less.", "The following capture's numbers are only for information, and aren't settled, since the energy of one of its two charges isn't. At a charge of +1 the defect can capture a hole from the valence-band top, which frees 0.80 eV. The atoms then move, by 1.2 amu^½ Å in mass-weighted distance, and give 0.04 eV to phonons, so the emission peaks at 0.76 eV. They relax too little within the cell for the phonons' energy to be told from noise, but by a classical estimate the band is 0.11 eV wide at half its height at 300 K. As it came, that energy is 20 meV, for a Huang–Rhys factor of 2.2, which is only for information. The two states' parabolas cross 3.3 eV up, which is the classical barrier to capture without light. Any error in HSE06's gap passes into these energies.", "These further numbers aren't settled. A state at a charge of −2 isn't counted, since a carrier is too loosely held for this method to be trusted on its energy. If it is counted, then by r²SCAN+rVV10's own states, at +2, +1, 0, −1 and −2, (0/−2) lies 0.06 eV below the conduction-band bottom. A carrier in a wide orbital is counted from its band edge there, and moves with it from r²SCAN to HSE06. The energy of so spread an electron depends on the cell. At its one k-point, the perfect crystal's lowest empty level lies 0.20 eV above the conduction-band bottom.", "A separate search, for the crystal's doping limits, found this defect lower, with a formation energy at the valence-band top of 2.22 eV at a charge of +2 and 3.25 eV at +1. So which charges are stable isn't settled, nor is any level or energy that this undercuts.", "These numbers aren't settled, and are only for information. The charges that came out stable are +2, +1 and 0. With the Fermi level at the valence-band top, the formation energy came out at 2.89 eV at a charge of +2 and 3.70 eV at +1. Counted from the valence-band top, the runs put the level (+2/+1) at 0.80 eV and the level (+1/0) at 1.03 eV. In mid-gap the formation energy came out at 4.17 eV.", "At a charge of −1, where it isn't stable, the last carriers may be the band's own, which only so small a cell holds near the defect. Each charge's spin was chosen in PBEsol, at a k-point that splits degenerate levels, so a higher one may be the true one. Only its likeliest places were calculated, so a lower one may have been missed. Only the nearest neighbours are listed, so longer bonds may be left out.", "The remaining notes are on the crystal's structure and ground state.", "The crystal lies 11 meV per atom above another structure of this formula, a measured one (COD 9009147) in space group P6_3/mmc."]}, "run_times": {"this_property": ["Our DFT code, r²SCAN single point, 2 runs (9 atoms): 6 s (49 k-points) and 12 s (242 k-points) on 4 vCPUs (AMD EPYC).", "Our DFT code, r²SCAN single point with band energies, 3 runs (9 atoms): from 11 s (128 k-points, bands at 4 k-points) to 22 s (162 k-points, bands at 75 k-points) on 4 vCPUs (AMD EPYC), summing to 47 s.", "Our DFT code, HSE06 single point with band energies (9 atoms, 128 k-points, bands at 3 k-points): 1.9 min on 16 vCPUs (AMD EPYC).", "Our DFT code, HSE06 single point (9 atoms, 128 k-points): 57 s on 16 vCPUs (AMD EPYC).", "Our DFT code, r²SCAN DFPT Γ-point phonons, permittivity and Born charges with their ground state (9 atoms, 162 k-points, further k-points of its own for the field's response): 67 s on 16 vCPUs (AMD EPYC).", "pydefect, finite-size charge corrections, 26 runs: 2 to 7 s each on 4 vCPUs, summing to 81 s.", "Its runs, timed or not, include those on the perfect crystal, and any on an element, but not those behind its hull of competing phases."]}}